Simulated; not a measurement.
{"formula": "ZnWO4", "space_group": "C2/c", "property": "Seebeck coefficient against doping and temperature", "of": {"carriers": "holes"}, "method": {"name": "Boltzmann equation at a constant relaxation time, on r²SCAN's bands with spin–orbit coupling and without rVV10", "program": "The DFT code and BoltzTraP2 26.3.1", "known_error": "In our only tests with gaps over 1 eV in r²SCAN, on three oxides and TiCoSb, whose gaps reach 2.2 eV, it fell short of all 14 measured coefficients, typically by a third."}, "notes": ["BoltzTraP2 interpolated the bands from 285 k-points that symmetry leaves distinct, and misses further points near the edges by about 1 meV.", "Each mass is that of one parabolic band with as many holes and the same conductivity or Seebeck coefficient.", "The values without an axis are for grains of all orientations side by side. In so low a symmetry the axes are the conductivity's principal ones, which are found anew at each doping and temperature.", "While one sign of carrier conducts, the coefficient depends on how the relaxation time changes with energy, and not on its length. The second set of values has scattering in proportion to the density of states, which in doped crystals missed measurements by more, nearly always falling short, and sometimes had the wrong sign.", "Doping only moves the Fermi level in the static crystal's bands, which is crude at 10²¹ per cm³. Phonon drag and polarons are left out, and whether the crystal can be so doped or so heated isn't calculated.", "The remaining notes are on the crystal's structure and ground state.", "In a wide-gap oxide of Ti, V, Nb, Ta, Mo or W, the gap in r²SCAN+rVV10 is typically 0 to 15% below the measured edge of absorption, by our tests."], "caution": "Some of these results are doubtful; see the notes after them.", "values": {"net_doping_per_cm3": [1e+18, 1e+19, 1e+20, 1e+21], "seebeck_coefficient_microvolt_per_K": {"300 K": [620, 422, 231, 81], "600 K": [715, 517, 321, 142], "900 K": [772, 574, 377, 189]}, "seebeck_coefficient_with_scattering_by_density_of_states_microvolt_per_K": {"300 K": [556, 359, 171, 35], "600 K": [650, 451, 256, 84], "900 K": [706, 508, 311, 124]}, "seebeck_coefficient_by_axis_microvolt_per_K": {"best conducting": {"300 K": [626, 429, 238, 91], "600 K": [726, 528, 332, 152], "900 K": [780, 581, 384, 194]}, "second": {"300 K": [608, 410, 218, 59], "600 K": [694, 496, 299, 122], "900 K": [755, 557, 360, 177]}, "third": {"300 K": [623, 425, 235, 77], "600 K": [709, 511, 315, 130], "900 K": [771, 573, 376, 191]}}, "conductivity_over_relaxation_time_1e18_per_ohm_m_s": {"300 K": [0.018, 0.18, 1.8, 14], "600 K": [0.015, 0.14, 1.4, 12], "900 K": [0.011, 0.11, 1.1, 9.7]}, "conductivity_over_relaxation_time_by_axis_1e18_per_ohm_m_s": {"best conducting": {"300 K": [0.031, 0.31, 3.0, 26], "600 K": [0.026, 0.26, 2.6, 23], "900 K": [0.021, 0.21, 2.1, 19]}, "second": {"300 K": [0.018, 0.18, 1.8, 12], "600 K": [0.013, 0.13, 1.2, 9.1], "900 K": [0.0088, 0.088, 0.86, 7.1]}, "third": {"300 K": [0.0062, 0.062, 0.61, 5.1], "600 K": [0.0049, 0.049, 0.48, 3.9], "900 K": [0.0036, 0.036, 0.36, 3.1]}}, "fermi_level_below_the_valence_band_top_eV": {"300 K": [-0.12, -0.06, 0.0, 0.11], "600 K": [-0.31, -0.19, -0.07, 0.08], "900 K": [-0.52, -0.34, -0.16, 0.04]}, "conductivity_mass_in_electron_masses": {"300 K": [1.5, 1.5, 1.6, 2.0], "600 K": [1.9, 1.9, 2.0, 2.3], "900 K": [2.5, 2.5, 2.6, 2.9]}, "seebeck_mass_in_electron_masses": {"300 K": [2.7, 2.7, 2.7, 2.8], "600 K": [2.8, 2.8, 2.8, 2.8], "900 K": [2.9, 2.9, 2.9, 2.9]}, "highest_power_factor_over_relaxation_time_1e10_W_per_m_K2_s": {"300 K": 12, "600 K": 25, "900 K": 35}, "doping_at_that_power_factor_per_cm3": {"300 K": 3e+20, "600 K": 7e+20, "900 K": 1e+21}, "seebeck_coefficient_at_that_power_factor_microvolt_per_K": {"300 K": 147, "600 K": 164, "900 K": 189}, "gap_of_these_bands_eV": 3.52}, "structure": {"cell": {"a": 6.424, "b": 12.383, "c": 4.757, "beta": 131.7}, "sites": [["Zn", "4e", 0, 0.119, 0.25], ["W", "4e", 0, 0.5914, 0.25], ["O", "8f", 0.2251, 0.4551, 0.2557], ["O", "8f", 0.2282, 0.3222, 0.7672]], "relaxed_in": "r²SCAN+rVV10", "starting_structure": "a calculated one from the Alexandria database"}, "ground_state": {"method": "r²SCAN+rVV10", "program": "dft", "energy_above_hull_meV_per_atom": 67, "magnetic_order": "none"}, "notes_on_the_results": {"notes": ["The bands have a gap of 3.52 eV, against a gap of 3.54 eV without spin–orbit coupling.", "Within 0.3 eV of their top, the valence bands have maxima at a point near k = (0.55, 1, −0.36) (2 valleys) and at a point near k = (0.5, 0, −0.32) (2 valleys, 0.23 eV lower). Here k is in the reciprocal axes of the conventional cell. Valleys with a barrier of under 15 meV between them count as one.", "The highest power factor is sought among the dopings of 10¹⁷ to 10²¹ per cm³ that give the coefficient the carriers' own sign, and leave the Fermi level within 0.5 eV of the gap. At 900 K it is still rising at one of those limits.", "The remaining notes are on the crystal's structure and ground state.", "The crystal lies 67 meV per atom above another structure of this formula, a measured one (COD 1520641) in space group P2/c."]}, "run_times": {"this_property": ["r²SCAN single point, 2 runs (12 atoms): 7 s (75 k-points) and 11 s (252 k-points) on 4 vCPUs (AMD EPYC).", "r²SCAN single point with band energies (12 atoms, 75 k-points, bands at 142 k-points): 6 s on 16 vCPUs (AMD EPYC).", "r²SCAN single point with band energies, 2 runs (12 atoms, 75 k-points, bands at 30 k-points): 6 to 9 s each on 4 vCPUs (AMD EPYC).", "r²SCAN+SOC single point with band energies, 2 runs (12 atoms, 75 k-points): 9 s (bands at 86 k-points) and 42 s (bands at 239 k-points) on 16 vCPUs.", "BoltzTraP2, band interpolation and Boltzmann transport (12 atoms, 12 bands, 285 irreducible k-points): 9 s on 4 vCPUs (AMD EPYC).", "BoltzTraP2, band interpolation and search for valleys (12 atoms, 12 bands, 285 irreducible k-points): 3 s on 4 vCPUs (AMD EPYC).", "Together these used 18 vCPU-minutes."]}}